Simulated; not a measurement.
{"formula": "CsNiI3", "space_group": "P6_3/mmc", "property": "magnetic ground state among collinear orders", "method": {"name": "r²SCAN+U+rVV10 (U = 2.4 eV on Ni)", "program": "dft", "known_error": "On oxides and halides with a U in our tests, it told rightly whether a magnet has a net moment or is an antiferromagnet in 158 of 184, missed measured ordered moments by 0.3 μB on average, and gave an order to 10 of 11 that really have none. Its competing phases and elements may have used one too. Put on one zero, their energies agreed within 0.13 meV per atom in nine of ten, but about one magnetic run in fifty ended in another state."}, "notes": ["The moments are spins alone, and a site's is that within a sphere whose radius is about 0.4 of its atom's shortest bond.", "The values with spin–orbit coupling rest on a further run, with no atom moved and the spins started along c. All the others leave it out.", "In our tests on five chlorides and bromides, the gap in r²SCAN with a U was up to 1.5 eV too narrow.", "With spin–orbit coupling a gap in r²SCAN+U+rVV10 is usually too narrow, so it needn't be nearer the real one than the gap without."], "caution": "Some of these results are doubtful; see the notes after them.", "values": {"magnetic_order": "antiferromagnetic", "kind_of_order_is_decided_in_this_method": true, "net_moment_μB_per_formula_unit": 0.0, "site_moments_μB": {"Ni": [1.54, -1.54]}, "with_spin_orbit": {"sizes_of_spin_moments_μB": {"Ni": 1.53}}, "without_it_on_the_same_k_points": {"sizes_of_spin_moments_μB": {"Ni": 1.54}}, "list_of_orders": [{"order": "the ground state's order (spins opposed in all of the Ni–Ni pairs at 3.36 Å and 2/3 at 8.00 Å)", "energy_meV_per_magnetic_atom": -12.6}, {"order": "spins opposed in all of the Ni–Ni pairs at 3.36 Å and none at 8.00 Å", "energy_meV_per_magnetic_atom": -9.1}, {"order": "spins opposed in half of the Ni–Ni pairs at 3.36 Å and 2/3 at 8.00 Å", "energy_meV_per_magnetic_atom": -8.8}, {"order": "spins opposed in none of the Ni–Ni pairs at 3.36 Å and 2/3 at 8.00 Å", "energy_meV_per_magnetic_atom": -5.8}, {"order": "parallel spins", "energy_meV_per_magnetic_atom": 0}]}, "structure": {"cell": {"a": 7.987, "c": 6.699}, "sites": [["Cs", "2c", "1/3", "2/3", 0.25], ["Ni", "2a", 0, 0, 0], ["I", "6h", 0.84, 0.68, 0.25]], "relaxed_in": "r²SCAN+U+rVV10 (U = 2.4 eV on Ni)", "starting_structure": "a measured one from the Crystallography Open Database"}, "ground_state": {"method": "r²SCAN+U+rVV10", "program": "dft", "energy_above_hull_meV_per_atom": 0}, "notes_on_the_results": {"notes": ["By their coarse meshes of k-points, the list's energies can be several meV off.", "Spins are opposed in all of the Ni–Ni pairs at 3.35 Å. The spins form alternating (102) layers, 3.0 Å apart.", "This is the lowest state found from seven collinear starts. The list's distances and energies, per Ni, are from rougher runs with fewer k-points, on the structure relaxed from parallel spins. With the two compared states relaxed and with the full k-points, this state lies 12.9 meV per Ni below parallel spins. The list leaves out further states, from −4.2 up.", "The ground state's band edges weren't searched for again with spin–orbit coupling, so its gap with that may be too wide."]}}